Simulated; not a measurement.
{"material": "amorphous C₅₂H₃₇Si₁₁ at 1.723 g/cm³", "nominal_atomic_percent": {"C": 52.0, "H": 37.0, "Si": 11.0}, "how_its_cells_were_made": "Learned potentials (NEPs) cooled 6 melts of about 135 atoms (starting temperature 3600 to 3900 K) at 7.8 to 34 K/ps, at the stated density. Of several coolings of each, the amorphous one of lowest energy was annealed by the learned potential PET-MAD. The amorphous ones were 5 from NEP89. VASP, in r²SCAN+rVV10 without spin, then relaxed each glass's atoms at 0 K. Springs hindered gas molecules from forming while it was hot. The density is an input. So fast a quench leaves far more dangling bonds than a real film has, and the composition may really crystallise or unmix.", "remarks": ["Some of these results are doubtful; see the notes after them."], "cell": "Number 3 of 5. One cell's values scatter about the glass's.", "atoms_in_the_cell": {"C": 70, "H": 50, "Si": 15}, "structure": {"method": "A learned potential's quench, last relaxed in r²SCAN+rVV10 by our DFT code.", "cubic_cell_side_angstrom": 10.815, "positions_angstrom": {"C": [[2.47, 4.66, 2.78], [3.68, 5.13, 3.55], [1.97, 6.21, 5.24], [4.58, 3.88, 3.68], [6.76, 1.7, 5.88], [5.1, 8.42, 2.15], [1.51, 3.35, 6.1], [6.3, 2.21, 7.11], [0.15, 1.58, 1.19], [0.7, 2.91, 1.43], [8.78, 10.32, 1.46], [8.58, 3.46, 2.24], [6.58, 0.45, 0.78], [9.93, 10.4, 2.35], [10.48, 3.83, 7.96], [0.0, 10.56, 10.21], [9.16, 9.08, 5.29], [0.25, 3.71, 2.5], [6.41, 1.62, 3.4], [4.16, 4.16, 9.54], [8.21, 6.49, 1.19], [3.0, 0.3, 2.16], [7.34, 6.29, 5.65], [1.18, 4.47, 3.25], [1.02, 10.32, 7.03], [0.75, 2.94, 7.4], [2.6, 0.29, 3.64], [4.9, 3.36, 2.43], [7.11, 7.08, 1.98], [8.28, 6.44, 6.85], [7.13, 7.03, 3.38], [3.52, 10.54, 7.55], [8.06, 1.52, 8.76], [4.73, 3.71, 6.09], [7.84, 0.79, 5.93], [2.35, 7.25, 8.37], [7.67, 5.93, 8.14], [6.25, 7.83, 4.17], [5.87, 2.56, 9.31], [5.28, 8.57, 3.52], [0.32, 0.99, 10.7], [6.06, 1.84, 0.95], [5.14, 3.26, 4.81], [2.71, 8.94, 5.79], [1.76, 1.57, 4.01], [1.92, 3.26, 0.87], [6.08, 2.16, 4.68], [5.78, 2.26, 2.26], [6.5, 7.61, 5.63], [5.81, 7.65, 10.7], [3.4, 6.12, 4.68], [1.8, 8.41, 9.26], [4.99, 3.34, 8.61], [0.33, 1.22, 3.68], [1.87, 1.94, 5.49], [9.67, 3.95, 2.85], [2.79, 4.14, 1.53], [7.42, 0.64, 3.14], [10.38, 0.78, 4.76], [5.68, 2.66, 10.71], [10.81, 6.1, 10.68], [6.01, 7.71, 1.37], [5.23, 3.14, 7.22], [4.69, 3.67, 0.05], [4.2, 3.9, 1.29], [8.08, 6.36, 4.3], [6.81, 1.96, 8.43], [2.39, 9.96, 6.77], [7.63, 0.17, 1.81], [10.66, 0.85, 2.36]], "H": [[6.63, 8.15, 10.15], [8.56, 5.56, 1.64], [3.44, 7.18, 8.47], [2.33, 2.65, 0.08], [4.64, 9.25, 4.07], [8.4, 1.59, 9.79], [1.41, 6.82, 4.5], [3.11, 1.33, 1.8], [6.73, 5.38, 5.67], [10.76, 6.28, 9.6], [4.03, 4.52, 6.17], [4.88, 8.14, 10.42], [2.44, 3.82, 6.4], [3.58, 7.09, 4.22], [2.28, 10.61, 1.51], [7.87, 6.21, 0.18], [4.15, 0.31, 6.87], [10.35, 5.13, 0.07], [7.56, 4.84, 8.13], [4.25, 8.87, 1.65], [1.04, 6.03, 0.16], [1.96, 6.29, 8.73], [2.61, 9.11, 9.48], [3.97, 10.64, 2.04], [6.94, 0.25, 10.58], [7.6, 3.83, 2.5], [4.16, 6.06, 5.46], [4.17, 9.76, 7.95], [8.63, 2.7, 1.47], [0.36, 7.72, 6.69], [0.01, 4.87, 8.07], [3.78, 8.74, 5.73], [6.67, 6.36, 8.3], [2.87, 1.7, 5.86], [5.78, 6.62, 10.35], [9.6, 3.85, 7.3], [9.26, 5.99, 6.7], [4.26, 5.72, 2.83], [8.28, 6.21, 9.0], [10.16, 3.49, 8.94], [3.19, 0.39, 8.36], [3.52, 0.35, 4.24], [1.51, 2.72, 8.17], [5.73, 10.58, 0.94], [5.6, 7.58, 6.25], [4.33, 5.23, 9.41], [0.86, 1.65, 10.02], [2.18, 2.34, 3.36], [3.08, 4.02, 9.44], [1.52, 8.03, 10.24]], "Si": [[8.08, 8.31, 6.58], [0.82, 4.75, 5.06], [8.61, 0.07, 4.45], [9.85, 7.42, 0.79], [10.8, 9.87, 5.49], [0.4, 1.28, 6.54], [9.56, 7.64, 4.18], [8.93, 0.73, 7.4], [8.86, 9.44, 8.46], [9.36, 9.52, 10.73], [1.82, 7.43, 6.59], [1.78, 9.42, 4.13], [0.42, 9.61, 8.69], [10.79, 8.69, 2.56], [9.59, 5.26, 4.17]]}}, "density": {"method": "It's an input.", "g_per_cm3": 1.72}, "pressure": {"method": "The static pressure at that density, in r²SCAN+rVV10 by our DFT code.", "known_error": "It was within 1.5 GPa of VASP's in 19 films. It depends on the quench, and isn't a prediction of a deposited film's stress.", "gpa": 2.4}, "thermal_conductivity": {"method": "Calculated by the harmonic theory of Allen and Feldman, in r²SCAN+rVV10 without spin, by our plane-wave PAW DFT code. That relaxed the cell's atoms again at its volume, to 0.003 eV/Å, and found its force constants by perturbation theory, at 500 eV and the k-point (¼, ¼, ¼). They were interpolated to 4×4×4 wavevectors. The long-ranged forces of the Born charges are left out in this cell, where the filled and empty levels at that k-point, which may be a defect's, lie within 0.5 eV, and the levels there are smeared by 0.05 eV. A mode's diffusivity sums its couplings to the others by the heat flux, and we gave that sum's delta function a Gaussian's standard deviation of 2.2 meV, which is four spacings of the lower half of the modes. The modes have Bose–Einstein statistics, and the structure is frozen at every temperature. Anharmonicity, the long free paths of sound waves, any electrons' heat and a film's interfaces are left out.", "known_error": "It failed its check, and can read far too low. For 17 films of silicon nitride, silicon and carbon at room temperature, it gave a median 0.7 of the measured value, and 0.4 to 1.0 for eight in ten. It told them apart no better than one constant does. Hydrogenated silicon came out at a third of the measured value, and a bulk diamond-like carbon at under a tenth. Three carbon films read 0.8 to 1.5 at room temperature, and 0.4 to 0.9 at 100 K.", "at_300_k_w_per_m_k": 0.66, "along_x_y_and_z_at_300_k_w_per_m_k": [0.482, 0.431, 1.07], "by_temperature_w_per_m_k": {"100 K": 0.301, "150 K": 0.431, "200 K": 0.528, "250 K": 0.603, "300 K": 0.66, "400 K": 0.743, "500 K": 0.797, "600 K": 0.834}}, "notes_on_the_results": {"remarks": ["1 of the 6 melts ended with crystallites or stacked layers, and is left out.", "The cells together hold free molecules, which a real film might lose: 2 CH4."]}, "run_times": ["r²SCAN+rVV10 relaxation, perturbation theory and Allen–Feldman sums in our DFT code (135 atoms): 667 s on 16 vCPUs (AMD EPYC)."]}